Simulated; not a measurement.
{"formula": "Rb2Li2CeO4", "space_group": "C2/m", "property": "band gap under pressure", "method": {"name": "r²SCAN, from cells of slightly less and more volume with the shape and atoms relaxed, at 0 K", "program": "dft", "known_error": "In our tests of r²SCAN on nine mostly stiff crystals without moments, the gap's dE/d ln V was on average 1.0 eV from the measured one and its dE/dP 7 meV per GPa, though a soft crystal's error per GPa can be many times that."}, "notes": ["The remaining notes are on the crystal's structure and ground state.", "The gap in r²SCAN is typically 20 to 30% too narrow, by our tests."], "values": {"gap_slope_with_pressure_meV_per_GPa": 23.9, "gap_slope_with_log_volume_eV": -1.39, "least_direct_gap_slope_with_log_volume_eV": -1.47, "hydrostatic_bulk_modulus_GPa": 58.4}, "structure": {"cell": {"a": 12.557, "b": 3.549, "c": 6.588, "beta": 110.46}, "sites": [["Rb", "4i", 0.1418, 0, 0.5695], ["Li", "4i", 0.3172, 0, 0.017], ["Ce", "2a", 0, 0, 0], ["O", "4i", 0.19, 0, 0.125], ["O", "4i", 0.4797, 0, 0.2059]], "relaxed_in": "r²SCAN", "starting_structure": "a calculated one from the Alexandria database"}, "ground_state": {"method": "r²SCAN", "program": "dft", "energy_above_hull_meV_per_atom": 0, "band_gap_eV": 2.6, "magnetic_order": "none"}, "notes_on_the_results": {"notes": ["With 2% less and more volume (steps of 0.02 in ln V), and the shape and atoms relaxed, the pressure changes by +1.23 and −1.10 GPa, which is a bulk modulus of 58.4 GPa. Each 1% of volume changes a by 0.26%, b by 0.24% and c by 0.58%, and the angles too.", "The r²SCAN gap changes by +28 meV when squeezed and by −28 meV when stretched, so dE/d ln V is −1.39 eV and dE/dP is 23.9 meV per GPa.", "The least direct gap changes by +30 meV when squeezed and by −29 meV when stretched, so its dE/d ln V is −1.47 eV and its dE/dP is 25.2 meV per GPa."]}, "run_times": {"this_property": ["r²SCAN relaxation in a fixed cell, 7 runs (9 atoms, 288 k-points): from 7 s (2 steps) to 19 s (5 steps) on 16 vCPUs (Intel Xeon), summing to 80 s.", "r²SCAN single point with band energies, 3 runs (9 atoms, 80 k-points): from 8 s (bands at 65 k-points) to 9 s (bands at 62 k-points) on 4 vCPUs (Intel Xeon), summing to 25 s.", "Together these used 23 vCPU-minutes."]}}